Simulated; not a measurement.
{"formula": "Ti13Co8Al9", "space_group": "R3m", "property": "electric field gradients and quadrupole couplings", "method": {"name": "r²SCAN", "program": "dft", "known_error": "In our tests on 74 crystals, none a known magnet or with a U, 83 quadrupole couplings lay typically 10% from the measured ones, but small ones can be far off, and in four salts with nearly degenerate d orbitals Fe's Mössbauer splittings were mostly 1.6 to 3 times too large."}, "notes": ["The gradients are for atoms at rest. Vzz is the tensor's principal value of largest size. A coupling is the size of eQVzz/h, for the isotope's tabulated quadrupole moment Q (Stone, IAEA, INDC(NDS)-0833, 2021). A site's number counts its element's sites in the structure's order.", "The remaining notes are on the crystal's structure and ground state.", "r²SCAN can give a metal moments that are too large, or that the real one lacks, and can choose the wrong order."], "caution": "The crystal's structure or ground state is in some doubt; see the notes after the results.", "structure": {"cell": {"a": 8.414, "c": 20.676}, "sites": [["Ti", "3a", 0, 0, 0], ["Ti", "9b", 0.123, 0.877, 0.3389], ["Ti", "9b", 0.1369, 0.8631, 0.6882], ["Ti", "9b", 0.1736, 0.8264, 0.8269], ["Ti", "9b", 0.2054, 0.7946, 0.2155], ["Co", "3a", 0, 0, 0.1204], ["Co", "3a", 0, 0, 0.6235], ["Co", "9b", 0.1658, 0.8342, 0.9534], ["Co", "9b", 0.1688, 0.8312, 0.4542], ["Al", "3a", 0, 0, 0.2386], ["Al", "3a", 0, 0, 0.4486], ["Al", "3a", 0, 0, 0.7792], ["Al", "9b", 0.1585, 0.8415, 0.0806], ["Al", "9b", 0.215, 0.785, 0.5666]], "relaxed_in": "r²SCAN", "starting_structure": "a calculated one from the Materials Project"}, "values": {"sites": {"Ti1": {"Vzz_1e21_V_per_m2": -0.34, "asymmetry": 0.05, "isotope": "49Ti", "quadrupole_coupling_size_MHz": 2.02, "highest_NQR_line_MHz": 0.433}, "Ti2": {"Vzz_1e21_V_per_m2": 3.67, "asymmetry": 0.07, "isotope": "49Ti", "quadrupole_coupling_size_MHz": 21.9, "highest_NQR_line_MHz": 4.69}, "Ti3": {"Vzz_1e21_V_per_m2": 2.51, "asymmetry": 0.16, "isotope": "49Ti", "quadrupole_coupling_size_MHz": 15.0, "highest_NQR_line_MHz": 3.21}, "Ti4": {"Vzz_1e21_V_per_m2": 0.67, "asymmetry": 0.08, "isotope": "49Ti", "quadrupole_coupling_size_MHz": 3.97, "highest_NQR_line_MHz": 0.851}, "Ti5": {"Vzz_1e21_V_per_m2": 2.16, "asymmetry": 0.5, "isotope": "49Ti", "quadrupole_coupling_size_MHz": 12.9, "highest_NQR_line_MHz": 2.7}, "Co1": {"Vzz_1e21_V_per_m2": -0.57, "asymmetry": 0.25, "isotope": "59Co", "quadrupole_coupling_size_MHz": 5.81, "highest_NQR_line_MHz": 1.24}, "Co2": {"Vzz_1e21_V_per_m2": 0.68, "asymmetry": 0.29, "isotope": "59Co", "quadrupole_coupling_size_MHz": 6.86, "highest_NQR_line_MHz": 1.46}, "Co3": {"Vzz_1e21_V_per_m2": -0.55, "asymmetry": 0.05, "isotope": "59Co", "quadrupole_coupling_size_MHz": 5.61, "highest_NQR_line_MHz": 1.2}, "Co4": {"Vzz_1e21_V_per_m2": 1.02, "asymmetry": 0.13, "isotope": "59Co", "quadrupole_coupling_size_MHz": 10.3, "highest_NQR_line_MHz": 2.21}, "Al1": {"Vzz_1e21_V_per_m2": -0.89, "asymmetry": 0.09, "Vzz_axis": "along c (towards a neighbouring Co)", "isotope": "27Al", "quadrupole_coupling_size_MHz": 3.17, "highest_NQR_line_MHz": 0.949}, "Al2": {"Vzz_1e21_V_per_m2": 0.42, "asymmetry": 0.21, "Vzz_axis": "along c", "isotope": "27Al", "quadrupole_coupling_size_MHz": 1.49, "highest_NQR_line_MHz": 0.443}, "Al3": {"Vzz_1e21_V_per_m2": 3.85, "asymmetry": 0.01, "Vzz_axis": "along c", "isotope": "27Al", "quadrupole_coupling_size_MHz": 13.6, "highest_NQR_line_MHz": 4.09}, "Al4": {"Vzz_1e21_V_per_m2": 0.9, "asymmetry": 0.34, "Vzz_axis": "at 60° to its shortest bond (to Co)", "isotope": "27Al", "quadrupole_coupling_size_MHz": 3.17, "highest_NQR_line_MHz": 0.932}, "Al5": {"Vzz_1e21_V_per_m2": 3.98, "asymmetry": 0.15, "Vzz_axis": "at 84° to its shortest bond (to Co)", "isotope": "27Al", "quadrupole_coupling_size_MHz": 14.1, "highest_NQR_line_MHz": 4.22}}}, "ground_state": {"method": "r²SCAN", "program": "dft", "energy_above_hull_meV_per_atom": 0, "magnetic_order": "ferrimagnetic", "kind_of_order_is_decided_in_this_method": false}, "notes_on_the_results": {"notes": ["By Löwdin's projections, Al3's p orbital along the axis of Vzz holds 0.76 electrons, and the two across it 0.93 each on average; Al4's p orbital along the axis of Vzz holds 0.86 electrons, and the two across it 0.95 each on average; Al5's p orbital along the axis of Vzz holds 0.76 electrons, and the two across it 0.95 each on average. These counts move charge from anions to cations, so they compare only between sites with like neighbours, and to about 0.03 electron. In our tests an imbalance of under 0.2 electron followed the gradient poorly.", "At Ti1, Ti2, Ti3, Ti4, Ti5, Co1, Co2, Co3 and Co4, a coarser mesh of k-points may change the gradient by up to a quarter, or by 0.04 × 10²¹ V/m² where it is small.", "The gradients are those of the magnetic state, whose order, uneven filling of the orbitals or slight distortion can give a site a gradient or an asymmetry that the structure's symmetry forbids. Where it makes a site's atoms differ, the largest is given. Vzz runs from +3.51 to +3.67 at Ti2, from +0.59 to +0.67 at Ti4, from +1.57 to +2.16 at Ti5, from −0.55 to +0.47 at Co3 and from +0.87 to +1.02 at Co4. An NQR line leaves out the hyperfine field of that order, which would split it.", "The remaining notes are on the crystal's structure and ground state.", "The magnetic order is undecided, since the lowest states are too close to rank with confidence.", "In its magnetic order, a distortion shifts atoms by up to 0.02 Å, which is averaged out in the structure that is given."]}, "run_times": {"this_property": ["r²SCAN single point with electric field gradients, 2 runs (30 atoms, spin-polarised): 10 min (5×5×5 k-mesh) and 18 min (6×6×6 k-mesh) on 16 vCPUs (Intel Xeon).", "r²SCAN single point (30 atoms, 6×6×6 k-mesh, spin-polarised): 17 min on 16 vCPUs (Intel Xeon).", "Together these used 12 vCPU-hours."]}}